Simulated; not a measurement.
{"formula": "BiSn3Se6", "space_group": "P2_1/m", "property": "Bader charges", "method": {"name": "r²SCAN+rVV10, with Bader's analysis of the density", "program": "our DFT code", "known_error": "In our tests on over 100 crystals, our DFT code's and VASP's mean charges of an element differed by 0.01 e in the median, and by about 0.3 e at most, in perchlorates, where our DFT code's match a calculation with all the electrons."}, "notes": ["Sites are numbered by element in the order of the structure's list, and are given only where an element's atoms differ by 0.05 e or more.", "A Bader charge is not an oxidation state: in a salt it's usually smaller, and in an alloy it also counts how the atoms share the space.", "Our own script averages the atoms' charges, and gives any maximum of the density on a bond between two like atoms of a non-metal or metalloid to those atoms.", "Electrons between the atoms, as in an electride, count as an atom's unless the density has a maximum there.", "The values leave out spin–orbit coupling."], "values": {"mean_charges_e": {"Bi": 1.04, "Sn": 1.14, "Se": -0.74}, "charges_of_unlike_sites_e": {"Sn1": 1.3, "Sn2": 0.92, "Sn3": 1.2, "Se1": -0.66, "Se2": -0.79, "Se3": -0.72, "Se4": -0.74, "Se5": -0.79, "Se6": -0.77}, "mean_basin_volumes_Å3": {"Bi": 25.1, "Sn": 20.8, "Se": 31.3}}, "structure": {"cell": {"a": 11.382, "b": 3.9, "c": 13.359, "beta": 111.9}, "sites": [["Bi", "2e", 0.2165, 0.25, 0.0453], ["Sn", "2e", 0.345, 0.25, 0.4185], ["Sn", "2e", 0.6224, 0.25, 0.1894], ["Sn", "2e", 0.9708, 0.25, 0.733], ["Se", "2e", 0.1059, 0.25, 0.419], ["Se", "2e", 0.207, 0.25, 0.7249], ["Se", "2e", 0.5919, 0.25, 0.4289], ["Se", "2e", 0.6184, 0.25, 0.9794], ["Se", "2e", 0.7174, 0.25, 0.7385], ["Se", "2e", 0.9678, 0.25, 0.1035]], "relaxed_in": "r²SCAN+rVV10", "starting_structure": "a calculated one from the Alexandria database"}, "ground_state": {"method": "r²SCAN+rVV10", "program": "our DFT code", "energy_above_hull_meV_per_atom": 69, "magnetic_order": "none"}, "run_times": {"this_property": ["Our DFT code, r²SCAN+rVV10 single point with Bader charges (20 atoms, 168 k-points): 91 s on 16 vCPUs (Intel Xeon)."]}}